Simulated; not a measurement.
{"reaction": "ZrPhCl3 → ZrCl3 + Ph", "what": "Loss of Ph from trichloro(phenyl)zirconium as a radical, in the gas", "ligands": {"Ph": "phenyl"}, "about": "Each species is calculated as one uncharged molecule in vacuum, in its lowest form found, whatever its form in a real solid, liquid or vapour. Molecules are chosen to fill series, and some have never been made.", "series": ["Loss of Ph from MPhCl3 as a radical, in the gas", "Loss of X from ZrCl3X as a radical, in the gas", "Loss of Ph from ZrPhZ3 as a radical, in the gas"], "method": {"program": "Our DFT code, in Gaussian basis sets, with all electrons and scalar relativity (X2C).", "structures": "Shapes, conformers and spins were searched with the learned potential OrbMol-v2. The lowest few of each spin were then relaxed in PBE0-D3(BJ), which also gave the harmonic vibrations. That used x2c-TZVPPall on C and H, and the energies' basis on other atoms.", "energies": "Single points on those structures, each with a search for lower electronic states, in x2c-TZVPPall (quadruple zeta from K on) with added diffuse functions, and with no counterpoise correction. Open shells are unrestricted, and so is a singlet where that lowers it. Each species has the spin that is lowest in ωB97M-V, which is the main method. ωB97M(2) is a double hybrid. Its second-order term can fail badly for a partly filled d shell, above all in the first row.", "CCSD(T)": "On restricted Hartree–Fock orbitals, in x2c-TZVPPall, plus MP2's change on going to x2c-QZVPPall with added diffuse functions. Hf to Hg instead have cc-pwCVTZ-PP and cc-pwCVQZ-PP, with core potentials. The valence is correlated, with any shells just under it, and the rest is frozen. It isn't extrapolated to a complete basis.", "ωB97M-V in PySCF": "A repeat in a second code, PySCF, on the same structures, in def2-TZVPPD, which has core potentials beyond Kr and otherwise no relativity.", "thermal_terms": "An ideal gas at 1 bar, of rigid rotors with PBE0-D3(BJ)'s unscaled harmonic vibrations. The entropy of modes under about 100 cm⁻¹ is damped by Grimme's formula. Only one conformer counts, so entropies and free energies of floppy molecules are rough. All the methods share these terms, and the spin–orbit shift.", "charges_and_bond_orders": "Intrinsic charges and spin populations come from our DFT code's own form of intrinsic atomic orbitals, and bond orders are Wiberg–Mayer indices in similar orbitals.", "spin_orbit_coupling": "Its shift is that of self-consistent two-component PBE0, in a triple-zeta basis with spin–orbit core potentials on heavy atoms. A light degenerate radical has its first-order lowering instead, and a free F, Cl or Br atom has its hydride's shift plus that lowering (an atom's from our DFT code's built-in PBE atom)."}, "check_against_measurements": "This reaction counts as unchecked, as the check had too few cases like it. On 30 measured transition metals' bond enthalpies (nearly all to F, Cl or methyl, and none of them to Zr or Hf), ωB97M-V is off by a mean of 18 kJ/mol (4.8%), and passes the marks that were set beforehand.", "check_of_the_search": "Of 139 random reactions that were searched again, with 2.5 times the effort and other random starts, 0 of 263 species and 2 of 32 saddles came out over 4 kJ/mol lower. The largest fall in a barrier was 41 kJ/mol (13%). The reaction enthalpies moved by a mean of 0.1 kJ/mol (0.04%). That leaves out 1 whose repeat hadn't ended.", "products_less_reactants": {"enthalpy_at_298_K_kJ_per_mol": {"ωB97M-V": 331.2, "PBE0-D3(BJ)": 325.9, "r²SCAN-D4": 314.9, "ωB97M(2)": 336.7, "CCSD(T)": 335.8, "ωB97M-V in PySCF": 331.5}, "agreement": "The 6 values agree on its sign. They span 22 kJ/mol, or 7% of ωB97M-V's.", "its_parts_kJ_per_mol": {"ωB97M-V electronic energy": 338.9, "spin–orbit shift": -0.1, "PBE0-D3(BJ) zero-point energy": -6.5, "heating to 298 K": -1.2}, "PBE0-D3(BJ)_entropy_at_298_K_J_per_mol_K": 171, "ωB97M-V_Gibbs_energy_at_1_bar_kJ_per_mol": {"298 K": 280, "500 K": 243, "700 K": 207}, "D3(BJ)_dispersion's_part_of_PBE0's_value_kJ_per_mol": 17.2}, "the_broken_bond_in_PBE0-D3(BJ)": {"ligand": "Ph", "distances_Å": {"Zr–C": 2.168}, "bond_order": 0.89, "relaxed_force_constant_N_per_m": 214, "ligand's_intrinsic_charge_e": -0.26, "ligand's_Bader_charge_e": -0.46, "electronic_energy_to_part_the_unrelaxed_fragments_kJ_per_mol": 363, "their_relaxation_afterwards_kJ_per_mol": {"the rest": -16, "the ligand": -14}}, "ceilings_on_the_rate": {"method": "A rough ceiling, as no path was searched: the equilibrium constant, times the rate at which the two products would rejoin if every collision of hard spheres 5 Å across did so, and at most kT/h. A barrier to rejoining, a change of spin or the need to line up makes the real rate lower, perhaps by powers of ten. It's the forward rate alone, in the high-pressure limit, so a small molecule at a reactor's pressure can be far slower, and a surface far faster. The rates aren't checked against measurements, and an error of 10 kJ/mol changes one 8-fold at 300 °C. The methods share their entropies, whose error can be tenfold too, and isn't in the spread.", "200 °C": {"log10_of_the_rate_per_s": {"ωB97M-V": -17.7, "PBE0-D3(BJ)": -17.1, "r²SCAN-D4": -15.9, "ωB97M(2)": -18.3, "CCSD(T)": -18.2}, "spread_across_methods_in_powers_of_ten": 2.4, "in_ωB97M-V": {"set_by": "the products' parting", "ΔH_kJ_per_mol": 329, "log10_of_the_prefactor_of_exp(−ΔH/RT)_per_s": 18.6}}, "300 °C": {"log10_of_the_rate_per_s": {"ωB97M-V": -11.3, "PBE0-D3(BJ)": -10.8, "r²SCAN-D4": -9.8, "ωB97M(2)": -11.8, "CCSD(T)": -11.7}, "spread_across_methods_in_powers_of_ten": 2.0, "in_ωB97M-V": {"set_by": "the products' parting", "ΔH_kJ_per_mol": 328, "log10_of_the_prefactor_of_exp(−ΔH/RT)_per_s": 18.5}}, "400 °C": {"log10_of_the_rate_per_s": {"ωB97M-V": -6.8, "PBE0-D3(BJ)": -6.4, "r²SCAN-D4": -5.6, "ωB97M(2)": -7.2, "CCSD(T)": -7.2}, "spread_across_methods_in_powers_of_ten": 1.7, "in_ωB97M-V": {"set_by": "the products' parting", "ΔH_kJ_per_mol": 326, "log10_of_the_prefactor_of_exp(−ΔH/RT)_per_s": 18.5}}}, "species": [{"species": "ZrPhCl3", "name": "trichloro(phenyl)zirconium", "formula": "C6H5Cl3Zr", "spin": "singlet", "starts_relaxed": {"by the learned potential": 16, "by DFT, until clearly higher": 2}, "in_PBE0-D3(BJ)": {"bonds_to_the_centre": [{"ligand": "Ph", "count": 1, "distances_Å": {"Zr–C": 2.168}, "bond_order": 0.89, "relaxed_force_constant_N_per_m": 214, "ligand's_intrinsic_charge_e": -0.26}, {"ligand": "Cl", "count": 3, "distances_Å": {"Zr–Cl": 2.331}, "bond_order": 1.04, "relaxed_force_constant_N_per_m": 231, "ligand's_intrinsic_charge_e": -0.34}], "angles_degrees": {"C–Zr–Cl": [106, 107], "Cl–Zr–Cl": [111, 112, 113]}, "centre's_charge_e": {"intrinsic": 1.3, "Bader": 2.32}, "dipole_moment_D": 2.67, "highest_filled_level_eV": -7.8, "orbital_gap_eV": 5.3, "zero_point_energy_kJ_per_mol": 245.6, "entropy_at_298_K_J_per_mol_K": 459, "strongest_harmonic_infrared_bands_[cm⁻¹,km/mol]": [[374, 60], [413, 71], [421, 108], [713, 49], [1100, 83]], "atoms_Å": "Zr 0.000 0.000 0.000; C 2.686 -0.045 1.468; C 4.018 -0.309 1.747; C 4.788 -1.003 0.825; C 4.229 -1.433 -0.370; C 2.898 -1.167 -0.648; C 2.100 -0.468 0.268; H 2.102 0.502 2.205; H 4.455 0.026 2.680; H 5.830 -1.211 1.040; H 4.835 -1.975 -1.087; H 2.477 -1.510 -1.587; Cl -0.577 -0.700 -2.147; Cl -0.210 2.305 0.287; Cl -1.148 -1.175 1.654"}}, {"species": "ZrCl3", "name": "zirconium trichloride", "formula": "Cl3Zr", "spin": "doublet", "⟨S²⟩_in_ωB97M-V": 0.751, "starts_relaxed": {"by the learned potential": 16, "by DFT, until clearly higher": 5}, "in_PBE0-D3(BJ)": {"bonds_to_the_centre": [{"ligand": "Cl", "count": 3, "distances_Å": {"Zr–Cl": 2.327}, "bond_order": 1.03, "relaxed_force_constant_N_per_m": 235, "ligand's_intrinsic_charge_e": -0.36}], "angles_degrees": {"Cl–Zr–Cl": [120]}, "centre's_charge_e": {"intrinsic": 1.07, "Bader": 1.92}, "centre's_intrinsic_spin_population": 1.05, "dipole_moment_D": 0.0, "highest_filled_level_eV": -6.25, "orbital_gap_eV": 3.61, "zero_point_energy_kJ_per_mol": 8.6, "entropy_at_298_K_J_per_mol_K": 342, "strongest_harmonic_infrared_bands_[cm⁻¹,km/mol]": [[423, 245]], "atoms_Å": "Zr 0.000 0.000 0.000; Cl 0.529 -2.262 0.126; Cl -2.108 0.664 -0.728; Cl 1.581 1.598 0.600"}}, {"species": "Ph", "name": "phenyl radical", "formula": "C6H5", "smiles": "[c]1ccccc1", "spin": "doublet", "⟨S²⟩_in_ωB97M-V": 0.759}], "run_times": ["search over shapes, conformers and spins, with the learned potential OrbMol-v2, 3 runs (4 to 15 atoms): 11 to 47 s each on 4 vCPUs (AMD EPYC).", "PBE0-D3(BJ) relaxations and vibrations, in our DFT code (15 atoms): 322 s on 8 vCPUs (AMD EPYC).", "single points in four functionals, with PBE0's charges and bond orders, in our DFT code (15 atoms): 149 s on 8 vCPUs (AMD EPYC).", "PBE0-D3(BJ) relaxations and vibrations, in our DFT code, 2 runs (4 to 11 atoms): 28 to 356 s each on 4 vCPUs (AMD EPYC).", "single points in four functionals, with PBE0's charges and bond orders, in our DFT code, 2 runs (4 to 11 atoms): 41 to 59 s each on 4 vCPUs (AMD EPYC).", "PBE0 single points without and with spin–orbit coupling, in our DFT code (15 atoms): 20 s on 8 vCPUs (AMD EPYC).", "CCSD(T) in a triple-zeta basis, and MP2 in a quadruple-zeta one, in our DFT code (15 atoms): 419 s on 32 vCPUs (AMD EPYC).", "PBE0 single points without and with spin–orbit coupling, in our DFT code, 2 runs (4 to 11 atoms): 17 to 27 s each on 4 vCPUs (AMD EPYC).", "CCSD(T) in a triple-zeta basis, and MP2 in a quadruple-zeta one, in our DFT code (4 atoms): 82 s on 8 vCPUs (AMD EPYC).", "CCSD(T) in a triple-zeta basis, and MP2 in a quadruple-zeta one, in our DFT code (11 atoms): 76 s on 16 vCPUs (AMD EPYC).", "PBE0-D3(BJ) single points of the two unrelaxed fragments, in our DFT code (4 atoms): 15 s on 4 vCPUs (AMD EPYC)."]}